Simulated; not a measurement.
{"series": "on hydroxylated bixbyite In₂O₃(111), with 3.4 bridging OH per nm²: In(acac)₃ loses one acac after another, the first as it arrives from the gas", "what_changes": "the number of ligands already lost", "about": "These values are gathered from the members' own records, and the series may have further members that aren't given here. A pair of members is compared in the methods that have both. The methods disagree on it if two put it in opposite orders, each by more than any stated margin, and it's otherwise too close to tell if one is within that margin. Signs are counted likewise. A percentage is null where the mean size is within the margin. Agreement between methods doesn't show that they're right.", "quantities": [{"quantity": "the barrier from the lowest earlier minimum on the surface to the saddle, in eV", "methods_and_checks": ["Plane-wave PAW DFT on slabs in the DFT code, with no zero-point terms. A learned potential proposed the structures, r²SCAN+rVV10 converged them, and any other method is a single point on those. This sort of step missed our check against measurements. Against 4 measured apparent activation energies, of silanes with silica's OH and of water with Al–CH₃, with zero-point terms added, r²SCAN+rVV10 was off by 0.27 eV on average (31% of their mean size), and too low in 2. On the same structures the error was 0.26 eV (30%) in HSE06-D3(BJ), 0.28 eV (33%) in rev-vdW-DF2, 0.48 eV (56%) in RPBE. Of 5 differences over 0.3 eV between those cases, r²SCAN+rVV10 had the right sign in 3, and was off by 0.45 eV (55%) on average. One reference was measured in supercritical CO₂, and one is our slope through two measured rates. No barrier of a metal precursor, or on a nitride, was checked. As a rough test of energies, one molecule's ligand exchanges in r²SCAN+rVV10 released this share of a whole cycle's measured heat, which includes the film's condensation: 72% for Al₂O₃. RPBE has no dispersion term, so can put a state that dispersion binds, as it does a large adsorbed molecule, far too high. The methods' agreement is therefore also counted without it."], "members": [{"member": "0", "note": "Its own record lists a doubt. Its largest rise ends at a product far above its lowest.", "r²SCAN+rVV10": 0.62, "HSE06-D3(BJ)": 0.55, "rev-vdW-DF2": 0.47, "RPBE": 0.46, "ωB97M-V": 0.59}, {"member": "1", "note": "Its own record lists a doubt. Its step draws two distant sites together, and its energies may be far lower at a closer pair. Its path starts with a bond already parted, so its barrier may be only a later part's.", "r²SCAN+rVV10": 2.08, "HSE06-D3(BJ)": 2.17, "rev-vdW-DF2": 1.96, "RPBE": 2.17, "ωB97M-V": 2.22}], "agreement": {"margin": 0.03, "all methods but RPBE": {"on_each_member's_sign": {"agree": 2, "disagree": 0}, "on_each_pair's_order": {"agree": 1, "disagree": 0}}, "all methods": {"on_each_member's_sign": {"agree": 2, "disagree": 0}, "on_each_pair's_order": {"agree": 1, "disagree": 0}}, "HSE06-D3(BJ) against r²SCAN+rVV10": {"on_each_member's_sign": {"agree": 2, "disagree": 0}, "on_each_pair's_order": {"agree": 1, "disagree": 0}, "mean_difference": 0.01, "mean_absolute_difference_as_percent_of_the_mean_size": 5.9, "mean_absolute_difference_in_changes_between_members_as_percent_of_their_mean_size": 11.0}, "rev-vdW-DF2 against r²SCAN+rVV10": {"on_each_member's_sign": {"agree": 2, "disagree": 0}, "on_each_pair's_order": {"agree": 1, "disagree": 0}, "mean_difference": -0.135, "mean_absolute_difference_as_percent_of_the_mean_size": 10.0, "mean_absolute_difference_in_changes_between_members_as_percent_of_their_mean_size": 2.1}, "ωB97M-V against r²SCAN+rVV10": {"on_each_member's_sign": {"agree": 2, "disagree": 0}, "on_each_pair's_order": {"agree": 1, "disagree": 0}, "mean_difference": 0.055, "mean_absolute_difference_as_percent_of_the_mean_size": 6.3, "mean_absolute_difference_in_changes_between_members_as_percent_of_their_mean_size": 11.6}, "RPBE against r²SCAN+rVV10": {"on_each_member's_sign": {"agree": 2, "disagree": 0}, "on_each_pair's_order": {"agree": 1, "disagree": 0}, "mean_difference": -0.035, "mean_absolute_difference_as_percent_of_the_mean_size": 9.3, "mean_absolute_difference_in_changes_between_members_as_percent_of_their_mean_size": 17.1}}}, {"quantity": "the largest rise on the whole way from the reactants to the products, any desorption included, in eV", "methods_and_checks": ["Plane-wave PAW DFT on slabs in the DFT code, with no zero-point terms. A learned potential proposed the structures, r²SCAN+rVV10 converged them, and any other method is a single point on those. This sort of step missed our check against measurements. Against 4 measured apparent activation energies, of silanes with silica's OH and of water with Al–CH₃, with zero-point terms added, r²SCAN+rVV10 was off by 0.27 eV on average (31% of their mean size), and too low in 2. On the same structures the error was 0.26 eV (30%) in HSE06-D3(BJ), 0.28 eV (33%) in rev-vdW-DF2, 0.48 eV (56%) in RPBE. Of 5 differences over 0.3 eV between those cases, r²SCAN+rVV10 had the right sign in 3, and was off by 0.45 eV (55%) on average. One reference was measured in supercritical CO₂, and one is our slope through two measured rates. No barrier of a metal precursor, or on a nitride, was checked. As a rough test of energies, one molecule's ligand exchanges in r²SCAN+rVV10 released this share of a whole cycle's measured heat, which includes the film's condensation: 72% for Al₂O₃. RPBE has no dispersion term, so can put a state that dispersion binds, as it does a large adsorbed molecule, far too high. The methods' agreement is therefore also counted without it."], "members": [{"member": "0", "note": "Its own record lists a doubt. Its largest rise ends at a product far above its lowest.", "r²SCAN+rVV10": 1.63, "HSE06-D3(BJ)": 1.41, "rev-vdW-DF2": 1.15, "RPBE": 1.75, "ωB97M-V": 1.72}, {"member": "1", "note": "Its own record lists a doubt. Its step draws two distant sites together, and its energies may be far lower at a closer pair. Its path starts with a bond already parted, so its barrier may be only a later part's.", "r²SCAN+rVV10": 2.57, "HSE06-D3(BJ)": 2.57, "rev-vdW-DF2": 2.17, "RPBE": 2.17, "ωB97M-V": 2.69}], "agreement": {"margin": 0.03, "all methods but RPBE": {"on_each_member's_sign": {"agree": 2, "disagree": 0}, "on_each_pair's_order": {"agree": 1, "disagree": 0}}, "all methods": {"on_each_member's_sign": {"agree": 2, "disagree": 0}, "on_each_pair's_order": {"agree": 1, "disagree": 0}}, "HSE06-D3(BJ) against r²SCAN+rVV10": {"on_each_member's_sign": {"agree": 2, "disagree": 0}, "on_each_pair's_order": {"agree": 1, "disagree": 0}, "mean_difference": -0.11, "mean_absolute_difference_as_percent_of_the_mean_size": 5.2, "mean_absolute_difference_in_changes_between_members_as_percent_of_their_mean_size": 23.4}, "rev-vdW-DF2 against r²SCAN+rVV10": {"on_each_member's_sign": {"agree": 2, "disagree": 0}, "on_each_pair's_order": {"agree": 1, "disagree": 0}, "mean_difference": -0.44, "mean_absolute_difference_as_percent_of_the_mean_size": 21.0, "mean_absolute_difference_in_changes_between_members_as_percent_of_their_mean_size": 8.5}, "ωB97M-V against r²SCAN+rVV10": {"on_each_member's_sign": {"agree": 2, "disagree": 0}, "on_each_pair's_order": {"agree": 1, "disagree": 0}, "mean_difference": 0.105, "mean_absolute_difference_as_percent_of_the_mean_size": 5.0, "mean_absolute_difference_in_changes_between_members_as_percent_of_their_mean_size": 3.2}, "RPBE against r²SCAN+rVV10": {"on_each_member's_sign": {"agree": 2, "disagree": 0}, "on_each_pair's_order": {"agree": 1, "disagree": 0}, "mean_difference": -0.14, "mean_absolute_difference_as_percent_of_the_mean_size": 12.4, "mean_absolute_difference_in_changes_between_members_as_percent_of_their_mean_size": 55.3}}}, {"quantity": "the reaction energy, in eV", "methods_and_checks": ["Plane-wave PAW DFT on slabs in the DFT code, with no zero-point terms. A learned potential proposed the structures, r²SCAN+rVV10 converged them, and any other method is a single point on those. This sort of step missed our check against measurements. Against 4 measured apparent activation energies, of silanes with silica's OH and of water with Al–CH₃, with zero-point terms added, r²SCAN+rVV10 was off by 0.27 eV on average (31% of their mean size), and too low in 2. On the same structures the error was 0.26 eV (30%) in HSE06-D3(BJ), 0.28 eV (33%) in rev-vdW-DF2, 0.48 eV (56%) in RPBE. Of 5 differences over 0.3 eV between those cases, r²SCAN+rVV10 had the right sign in 3, and was off by 0.45 eV (55%) on average. One reference was measured in supercritical CO₂, and one is our slope through two measured rates. No barrier of a metal precursor, or on a nitride, was checked. As a rough test of energies, one molecule's ligand exchanges in r²SCAN+rVV10 released this share of a whole cycle's measured heat, which includes the film's condensation: 72% for Al₂O₃. RPBE has no dispersion term, so can put a state that dispersion binds, as it does a large adsorbed molecule, far too high. The methods' agreement is therefore also counted without it."], "members": [{"member": "0", "note": "Its own record lists a doubt. Its largest rise ends at a product far above its lowest.", "r²SCAN+rVV10": -1.14, "HSE06-D3(BJ)": -1.38, "rev-vdW-DF2": -0.99, "RPBE": 0.29, "ωB97M-V": -1.12}, {"member": "1", "note": "Its own record lists a doubt. Its step draws two distant sites together, and its energies may be far lower at a closer pair. Its path starts with a bond already parted, so its barrier may be only a later part's.", "r²SCAN+rVV10": 2.57, "HSE06-D3(BJ)": 2.57, "rev-vdW-DF2": 2.17, "RPBE": 1.2, "ωB97M-V": 2.69}], "agreement": {"margin": 0.03, "all methods but RPBE": {"on_each_member's_sign": {"agree": 2, "disagree": 0}, "on_each_pair's_order": {"agree": 1, "disagree": 0}}, "all methods": {"on_each_member's_sign": {"agree": 1, "disagree": 1}, "on_each_pair's_order": {"agree": 1, "disagree": 0}}, "HSE06-D3(BJ) against r²SCAN+rVV10": {"on_each_member's_sign": {"agree": 2, "disagree": 0}, "on_each_pair's_order": {"agree": 1, "disagree": 0}, "mean_difference": -0.12, "mean_absolute_difference_as_percent_of_the_mean_size": 6.5, "mean_absolute_difference_in_changes_between_members_as_percent_of_their_mean_size": 6.5}, "rev-vdW-DF2 against r²SCAN+rVV10": {"on_each_member's_sign": {"agree": 2, "disagree": 0}, "on_each_pair's_order": {"agree": 1, "disagree": 0}, "mean_difference": -0.125, "mean_absolute_difference_as_percent_of_the_mean_size": 14.8, "mean_absolute_difference_in_changes_between_members_as_percent_of_their_mean_size": 14.8}, "ωB97M-V against r²SCAN+rVV10": {"on_each_member's_sign": {"agree": 2, "disagree": 0}, "on_each_pair's_order": {"agree": 1, "disagree": 0}, "mean_difference": 0.07, "mean_absolute_difference_as_percent_of_the_mean_size": 3.8, "mean_absolute_difference_in_changes_between_members_as_percent_of_their_mean_size": 2.7}, "RPBE against r²SCAN+rVV10": {"on_each_member's_sign": {"agree": 1, "disagree": 1}, "on_each_pair's_order": {"agree": 1, "disagree": 0}, "mean_difference": 0.03, "mean_absolute_difference_as_percent_of_the_mean_size": 75.5, "mean_absolute_difference_in_changes_between_members_as_percent_of_their_mean_size": 75.5}}}]}